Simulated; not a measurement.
{"formula": "LaAgSn", "space_group": "P6_3/mmc", "property": "Mössbauer parameters", "of": {"nucleus": "119Sn"}, "method": {"name": "r²SCAN", "program": "dft", "known_error": "In our tests its isomer shifts missed 27 measured ones by 0.12 mm/s on average, and its splittings were typically a quarter off, and too large for tin(II)."}, "notes": ["The parameters are for atoms at rest. Velocities are for the γ ray of 23.87 keV. The splitting has the sign of eQVzz, for the excited level's tabulated quadrupole moment Q of −132 mb (Stone, IAEA, INDC(NDS)-0833, 2021).", "The isomer shift is against CaSnO₃ or SnO₂, from the density at the nucleus by a straight line that is fitted to the measured shifts of 27 sites. How well it ranks similar crystals hasn't been tested.", "Spin–orbit coupling is left out, which can move the gradients at and beside Sn. In our tests it moved some heavy elements' by next to nothing, and Bi's in Bi₂Se₃ by over half."], "caution": "The crystal's structure or ground state is in some doubt; see the notes after the results.", "structure": {"cell": {"a": 4.78, "c": 8.254}, "sites": [["La", "2a", 0, 0, 0], ["Ag", "2c", "1/3", "2/3", 0.25], ["Sn", "2d", "1/3", "2/3", 0.75]], "relaxed_in": "r²SCAN", "starting_structure": "a guess, made by putting other elements into another crystal's structure, and relaxing or resizing it with learned potentials"}, "values": {"sites": {"Sn": {"isomer_shift_mm_per_s": 1.74, "quadrupole_splitting_mm_per_s": 0.39, "Vzz_1e21_V_per_m2": -4.76, "asymmetry": 0, "Vzz_axis": "along c"}}}, "ground_state": {"method": "r²SCAN", "program": "dft", "energy_above_hull_meV_per_atom": 14, "magnetic_order": "none"}, "notes_on_the_results": {"notes": ["By Löwdin's projections, Sn's valence shell holds 1.43 s and 3.41 p electrons, of which the p orbital along the axis of Vzz holds 1.20 electrons, and the two across it 1.11 each on average. These counts move charge from anions to cations, so they compare only between sites with like neighbours, and to about 0.03 electron. In our tests an imbalance of under 0.2 electron followed the gradient poorly. In a few test crystals an s electron was worth about +3.6 mm/s of shift, and a p electron −0.4.", "The remaining notes are on the crystal's structure and ground state.", "The crystal lies 14 meV per atom above another structure of this formula, one built by analogy with a form of PrAgSn, in space group P6_3mc."]}, "run_times": {"this_property": ["r²SCAN single point with electric field gradients (6 atoms, 2,890 k-points): 6 s on 16 vCPUs (AMD EPYC).", "r²SCAN single point with electric field gradients (6 atoms, 1,352 k-points): 19 s on 4 vCPUs (Intel Xeon).", "r²SCAN single point (6 atoms, 726 k-points): 15 s on 4 vCPUs (Intel Xeon).", "Together these used 3.9 vCPU-minutes."]}}